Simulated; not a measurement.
{"step": "Al(CH3)3Cl* → Al(CH3)2Cl* + CH3*", "face": "Rh(111)", "about": "Part of a network of reactions for the thermal atomic layer deposition of Rh on itself. The slab was cut from the crystal at rev-vdW-DF2's lattice (a = 3.811 Å), and is 6.6 Å thick, with its lowest 50% of atoms held. In rev-vdW-DF2's tests of this slab with Cl, CO and an adatom, a finer k-mesh than the energies' moved an energy of adsorption by up to 0.01 eV (0.6%), a wider cell (where the site was the same) by 0.04 eV (2.1%), and more held layers by 0.06 eV (3.0%), where the percentages are of those energies' mean size. The clean slab has no moment in rev-vdW-DF2, but r²SCAN+rVV10 has a magnetic state that is 3 meV an atom lower, which isn't used.", "method": "Plane-wave PAW DFT in our DFT code. rev-vdW-DF2 made the structures and vibrations, from starts that learned potentials proposed, and r²SCAN+rVV10, optB88-vdW and RPBE are single points on those structures. optB88-vdW is close kin to rev-vdW-DF2, so their agreement shows little, and RPBE has no dispersion, so it binds large fragments too weakly. A star marks what is adsorbed. Each fragment is alone in its cell on a clean face, where a film that grows is crowded and rough. Energies are electronic, with no zero-point energy unless they say so. The slab is Rh64, with its lowest 32 atoms held, in a cell of 1.01 nm² by 25 Å, with a dipole correction. Its k-mesh is 2×2 shifted for structures and 3×3 shifted for energies, which are extrapolated from a Gaussian smearing of 0.2 eV. Each energy had a search for lower electronic states. rev-vdW-DF2's also tested for a magnet, and the other methods have spin only where it found one. Wavenumbers are with the slab held still, so by the reduced mass the stretch of a bond to one of its atoms is too low, by up to about half where that atom is much the lighter. Reactants and products are each at their lowest found, and apart, from runs that aren't among those timed here. For a metal complex that any cycle doses, a whole silane, H2, O2, O3 and N2O, that is only among the forms in which it lands from the gas. Atoms count as bonded within 1.22 times the sum of their covalent radii plus 0.1 Å, and hollows of different stacking aren't told apart.", "search": "The learned potential PET-MAD began 18 scans and 40 guesses with the bonds half made, and refined the lowest, which it also tried at 24 other places. Another learned potential climbed from 32 copies of the lowest tops. DFT tried 2 of the lowest paths, and a lower one may exist. Moves between sites and conformers are taken to be faster than the step. One calculator jumped between all these structures, which is the likely cause of any warning on its trajectory's energy.", "known_errors": ["Against 15 barriers of small molecules on Ru, Rh, Ir and NiAl, derived from measurements (three are those of functionals that match molecular beams, one of them RPBE), the mean absolute error was 0.41 eV (46% of the mean size) in rev-vdW-DF2, 0.50 (55%) in r²SCAN+rVV10, 0.35 (39%) in optB88-vdW and 0.16 (18%) in RPBE. On average rev-vdW-DF2 put the 7 from the gas 0.56 eV (77%) too low, the 5 splittings on the surface 0.29 eV (31%) too low and the 3 recombinations 0.28 eV (22%) too high. In rev-vdW-DF2, 29 differences between them of over 0.2 eV (0.87 on average) were 58% off, and 86% had the right sign. So rev-vdW-DF2 missed our pass mark (0.2 eV and 25%, with differences under 50% off and 85% right in sign). RPBE met it. Trends between faces are barely tested. No measured case had a halogen, a precursor or a large ligand, or was on Mo or a silicide.", "In all 26 whole reactions that were checked against tabulated enthalpies (of metal halides, carbonyls and RuO₄), all four methods put the way from the gaseous precursor to the film too far uphill, by a mean 1.6 to 1.9 eV a molecule (47% to 57% of the mean size). Their spread doesn't show this error, and how it's shared among the steps is unknown.", "A random 162 steps were searched again on PET-MAD alone, about three times as hard and from another seed. In rev-vdW-DF2 its top was over 0.1 eV lower (about 14% of a typical barrier) in 24, and that much higher in 11. Only 10 of the lower ones were converged saddles that lead to the products, and those were at most 0.5 eV lower.", "As a test of the program alone, VASP made r²SCAN+rVV10 single points on the same structures for 1099 steps of smaller fragments without spin. Its barriers differed from our DFT code's by a mean 0.004 eV (0.6% of their mean size), and by at most 0.03."], "outcome": "The top is a saddle that was converged on DFT's forces, with a negative curvature along its mode. DFT relaxations from its two sides gave the structures before and after it. Those could stop at 0.05 eV/Å, so either may be a shelf and no true minimum. The Al–C distance is already 2.76 Å in the minimum before this saddle, which is past what counts as a bond. ", "top_above_the_reactants_eV": {"rev-vdW-DF2": 0.08, "r²SCAN+rVV10": 0.12, "optB88-vdW": 0.06, "RPBE": 0.12, "range": "0.06 eV, of values near zero (0.06 eV without RPBE)"}, "reaction_energy_eV": {"rev-vdW-DF2": -1.29, "r²SCAN+rVV10": -1.55, "optB88-vdW": -1.04, "RPBE": -0.74, "range": "0.81 eV, 70% of their mean size (0.51 eV without RPBE)", "signs": "agree"}, "rates": {"about": "By transition-state theory, at kT/h over the highest in free energy of the top and the two sides, with no tunnelling, diffusion or count of equivalent paths. Where two fragments meet, a constant is per site, and is to be multiplied by both coverages. The adsorbate's atoms vibrate harmonically on a rigid slab, with imaginary modes and those under 50 cm⁻¹ raised to that, which understates the entropy of what is loosely bound.", "°C": [200, 300, 400], "forward": {"rev-vdW-DF2_zero_point_change_to_the_top_eV": -0.03, "rev-vdW-DF2_prefactor_over_the_top_at_300_°C_per_s": "1.0e+13", "log10_rate_constant_per_s": {"rev-vdW-DF2": [12.4, 12.5, 12.6], "r²SCAN+rVV10": [11.9, 12.2, 12.3], "optB88-vdW": [12.6, 12.7, 12.8], "RPBE": [12.0, 12.2, 12.3], "range": [0.7, 0.5, 0.5], "range_without_RPBE": [0.7, 0.5, 0.5]}}, "backward": {"rev-vdW-DF2_zero_point_change_to_the_top_eV": 0.05, "rev-vdW-DF2_prefactor_over_the_top_at_300_°C_per_s": "1.7e+14", "log10_rate_constant_per_s": {"rev-vdW-DF2": [-0.9, 1.8, 3.7], "r²SCAN+rVV10": [-4.2, -0.9, 1.4], "optB88-vdW": [1.9, 4.1, 5.7], "RPBE": [4.5, 6.3, 7.5], "range": [8.7, 7.2, 6.1], "range_without_RPBE": [6.1, 5.0, 4.3]}}}, "in_rev-vdW-DF2": {"apart": {"Al(CH3)3Cl*": "C to 1 Rh; Cl to 1 Rh", "Al(CH3)2Cl*": "Al to 3 Rh; C to 1 Rh (×2)", "CH3*": "C to 3 Rh"}, "along_the_path": {"before": {"eV_against_the_top_on_the_structures_mesh": 0.0, "parting_Al1–C6_Å": 2.76, "bonded": "C to 1 Rh; Cl to 1 Rh"}, "top": {"eV_against_the_top_on_the_structures_mesh": 0.0, "parting_Al1–C6_Å": 2.89, "bonded": "C to 1 Rh; Cl to 1 Rh"}, "after": {"eV_against_the_top_on_the_structures_mesh": -1.4, "parting_Al1–C6_Å": 3.87, "bonded": "Al to 3 Rh; C to 1 Rh; C to 2 Rh; H to 1 Rh; Cl to 1 Rh"}}, "at_the_top": {"bonds_to_the_slab_Å": {"C6–Rh(s)": [2.08], "Cl14–Rh(s)": [2.48]}, "own_bonds_Å": {"Al1–C2": 1.95, "Al1–C10": 1.95, "Al1–Cl14": 2.23}, "bader_charge_e": -0.14, "bader_charges_e": {"Al1": 2.24, "C2": -0.76, "C6": -0.17, "C10": -0.72, "Cl14": -0.71}, "work_function_eV": {"clean": 5.43, "with_it": 4.66}, "d_band_centre_of_the_bonded_atoms_when_clean_eV": -1.77, "largest_move_of_a_slab_atom_Å": 0.13, "wavenumbers_cm-1": "35i 8i 41 49 60 71 81 100 116 134 155 161 180 197 349 469 563 591 612 622 677 695 707 714 1063 1179 1185 1361 1380 1382 1385 1397 1402 2761 2909 2934 2952 2977 2993 3005 3009 3021", "structure_Å": "Al1 0.00 0.00 3.54; C2 0.80 1.77 3.37; H3 0.84 2.23 4.37; H4 1.83 1.71 2.97; H5 0.24 2.46 2.72; C6 -2.49 0.61 2.19; H7 -2.03 1.52 2.60; H8 -3.46 0.43 2.68; H9 -1.87 -0.30 2.39; C10 -0.99 -0.75 5.04; H11 -1.54 -1.66 4.76; H12 -1.71 -0.02 5.45; H13 -0.29 -1.03 5.85; Cl14 1.12 -1.66 2.55; Rh(s) -2.69 0.78 0.13; Rh(s) 1.34 -1.55 0.08"}}, "doubts": ["Some of these results are doubtful; see the notes after them."], "notes_on_the_results": {"doubts": ["Al(CH3)3Cl* has a pose 1.26 eV lower in rev-vdW-DF2 that counts as broken, though its Al–C distance is only 2.71 Å, so its energy depends on where a bond is taken to end."]}, "run_times": ["a search for a fragment's poses with the learned potential PET-MAD (78 atoms): 872 s on 16 vCPUs (Intel Xeon).", "a search for a step's saddles with the learned potential PET-MAD (78 atoms): 1,093 s on 16 vCPUs (AMD EPYC).", "rev-vdW-DF2 search for a saddle and its ends in our DFT code, with the learned potential PET-MAD choosing the steps, 3 runs (78 atoms): 130 to 2,595 s each on 16 vCPUs (AMD EPYC, Intel Xeon).", "rev-vdW-DF2 relaxation of a slab in our DFT code (64 atoms): 27 s on 16 vCPUs (AMD EPYC).", "rev-vdW-DF2 single point on a slab in our DFT code, with a search for lower electronic states, 3 runs (64 to 78 atoms): 18 to 342 s each on 16 vCPUs (AMD EPYC).", "r²SCAN+rVV10 single point on a slab in our DFT code, with a search for lower electronic states, 2 runs (64 to 78 atoms): 101 to 305 s each on 16 vCPUs (AMD EPYC, Intel Xeon).", "optB88-vdW single point on a slab in our DFT code, with a search for lower electronic states, 2 runs (64 to 78 atoms): 40 to 58 s each on 16 vCPUs (AMD EPYC).", "RPBE single point on a slab in our DFT code, with a search for lower electronic states, 2 runs (64 to 78 atoms): 29 to 158 s each on 16 vCPUs (AMD EPYC, Intel Xeon).", "searches for saddles and their ends with a learned potential, and not DFT (78 atoms): 22 s on one shared H100.", "rev-vdW-DF2 force constants of an adsorbate by finite differences in our DFT code, 3 runs (78 atoms): 346 to 544 s each on 16 vCPUs (AMD EPYC)."]}